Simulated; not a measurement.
{"material": "amorphous SiO₂/largely crystalline HfO₂ with an oxide layer of 75% Ge and 25% In", "family": "dipole layers between amorphous silica and largely crystalline hafnia", "design": {"dopant": "In", "codopant": "Ge", "share": 75}, "added_cations_1e14_per_cm2": {"Ge": 5.44, "In": 1.81}, "method": "Learned potentials made this structure. NEP89 quenched the two films, and PET-MAD relaxed them, and then, with every mass set to 25 u, melted the middle of the stack at 5000 K, held it at 3200 K for 4.5 ps, cooled it to 1400 K in 9 ps and then to 100 K, and relaxed it. r²SCAN at 500 eV (PAW, Γ point, dipole correction) then relaxed it for up to 12 steps, towards 0.12 eV/Å. Atoms tagged 0 stayed where the potentials put them, and those tagged 2 moved as one body. The undoped stacks' and crystalline oxides' values were calculated beforehand in the DFT code, with the same PAW files. A threshold shift is the vacuum step of a blank, which is the same stack with a layer of HfO₂, less this stack's.", "check_against_measurements": "This method missed its check: for six elements, differences between mean shifts were 0.32 V off, where 0.25 was allowed and predicting no change gives 0.44. That supports a large change's direction, and not its size. The other quantities are unchecked. No measured shift was compared for Ge. No measured shift was compared for In.", "limits": "There is no silicon channel, gate metal or fixed charge, and the layer was put at the interface by hand. The potentials have no explicit long-range electrostatics. PET-MAD's energies favour large dipoles more than r²SCAN's do, so it probably exaggerates differences between layers. The slab's free faces can set its gap. The melt's height is fixed by an assumed volume for each oxide, which the added thickness mostly repeats.", "note": "This is one small glass. Its step scatters from glass to glass by 0.6 to 1.2 V, depending on the layer, so only the mean of many is a prediction. A state's shares are as the DFT code divides it among the atoms, and another division would give other shares.", "zero_of_the_shifts": "The blank only adds HfO₂ to HfO₂, which should shift nothing, yet its vacuum step lies 0.26 ± 0.05 V from that of the stack with no layer, for an unknown cause. So the zero of these shifts is unsure by about that much, and those from the blank were mostly more negative than the measured ones. This layer's mean shift is negative from the blank and positive from the stack with no layer, so the calculation doesn't show which way it moves a threshold.", "threshold_shift_of_all_cells_V": {"mean": -0.107, "standard_error": 0.071, "cells": 124, "mean_from_the_stack_with_no_layer": 0.168}, "r2SCAN": {"vacuum_step_hafnia_less_silica_eV": -1.17, "slab_gap_eV": 3.774, "highest_filled_state_shares": {"Si": 0.0, "O": 0.95, "Hf": 0.03, "Ge": 0.02, "In": 0.01}, "lowest_empty_state_shares": {"Si": 0.03, "O": 0.6, "Hf": 0.1, "Ge": 0.14, "In": 0.13}, "threshold_shift_V": -0.851, "largest_force_left_eV_per_angstrom": 0.098, "dopants": {"Ge": {"effective_coordination_number": 4.1, "oxygen_bond_angstrom": 1.783, "share_of_its_oxygens_on_Si": 0.33, "share_of_its_oxygens_on_Hf": 0.54}, "In": {"effective_coordination_number": 5.04, "oxygen_bond_angstrom": 2.127, "share_of_its_oxygens_on_Si": 0.09, "share_of_its_oxygens_on_Hf": 0.73}}, "Si_O_Si_bridges": 42, "oxygens_on_one_Si": 12, "O_O_bonds": 0}, "structure_from_the_learned_potentials": {"cell_angstrom": [10.5, 10.5, 29.0], "elements": "Si O Si O Si O Si Si O O O Si O Si O O O Si O O O O Si O Si O O O O Si O O O O O O Si Si Si Si Si O O O O O Si O O O O O O O O O Si O O O Si Si O O O Si O Si O O Si Si O O Hf Hf O O Hf O Hf O O O O Hf Hf O Hf O Hf O O Hf O O O O O Hf O Hf O O O O Hf O O O O Hf O O Hf O O Hf Hf O O Hf O Hf Hf O Hf O O O Hf O O O Hf O O O O O O Hf Hf O Ge O O Ge Ge O O Ge In O O In Ge O Ge O O O O O O O O", "tags": "01010000111111011111110110011001001011101000011110000010000101001101001012122112212112211222111221112121111122121111221112221212122122122212122211111111111111111111111", "positions_angstrom": [[3.743, 9.258, 7.204], [4.832, 3.554, 11.07], [0.996, 9.025, 6.363], [3.438, 1.498, 10.636], [5.669, 6.847, 7.37], [3.729, 0.395, 7.418], [1.188, 6.043, 6.043], [9.689, 3.949, 5.812], [9.168, 9.099, 12.99], [3.058, 7.49, 12.272], [7.81, 6.662, 12.874], [8.687, 1.207, 9.274], [1.357, 7.414, 10.154], [1.403, 4.056, 10.719], [6.398, 7.084, 8.795], [6.741, 9.191, 12.249], [4.857, 2.3, 13.592], [7.68, 5.129, 12.207], [0.173, 4.646, 9.872], [8.228, 10.478, 10.291], [6.549, 4.158, 12.855], [0.687, 2.894, 11.622], [3.985, 4.706, 6.165], [6.981, 2.953, 17.839], [4.411, 2.227, 15.158], [5.349, 4.508, 5.239], [6.988, 3.467, 7.073], [9.002, 2.487, 10.2], [6.439, 1.611, 11.68], [10.188, 5.199, 8.478], [9.614, 4.097, 7.439], [3.692, 10.186, 12.51], [8.946, 6.193, 8.762], [3.477, 3.138, 6.403], [2.039, 5.243, 11.598], [4.702, 2.614, 8.485], [5.657, 2.894, 12.323], [8.013, 8.162, 12.191], [3.946, 2.84, 9.92], [4.295, 1.884, 7.1], [9.553, 2.764, 11.705], [2.595, 9.152, 6.055], [4.532, 5.652, 7.415], [8.241, 4.316, 5.107], [0.747, 9.041, 7.973], [2.549, 3.618, 9.665], [1.674, 6.821, 11.669], [8.262, 7.833, 10.622], [0.416, 7.026, 12.61], [8.18, 1.117, 6.068], [0.695, 7.567, 5.696], [9.844, 1.242, 8.078], [0.072, 10.287, 5.874], [0.232, 5.026, 5.226], [2.138, 9.857, 10.374], [2.716, 5.594, 5.64], [6.854, 4.629, 5.921], [5.634, 1.477, 6.288], [7.288, 1.22, 8.479], [9.018, 1.474, 12.555], [9.772, 1.103, 6.426], [9.305, 0.218, 13.528], [5.046, 8.304, 6.868], [3.22, 8.6, 8.597], [7.286, 5.412, 10.655], [7.702, 6.633, 9.67], [6.85, 6.189, 6.431], [1.758, 8.709, 9.264], [0.929, 5.877, 7.654], [10.278, 2.436, 5.628], [3.58, 10.441, 10.895], [7.044, 1.832, 6.983], [9.551, 1.506, 20.254], [3.089, 3.061, 21.881], [2.71, 4.941, 16.296], [1.84, 6.553, 23.467], [5.943, 4.807, 23.891], [7.267, 7.994, 16.423], [3.442, 10.068, 19.649], [0.693, 4.804, 23.893], [1.84, 3.055, 23.467], [8.346, 0.23, 14.845], [8.338, 3.054, 21.881], [7.61, 10.411, 17.55], [9.406, 6.211, 15.258], [9.752, 8.303, 22.363], [7.09, 3.056, 23.468], [4.01, 4.856, 20.224], [3.224, 2.956, 19.776], [0.696, 8.304, 23.887], [4.502, 8.307, 22.363], [5.617, 10.057, 22.078], [6.841, 1.355, 19.646], [5.816, 4.661, 18.006], [1.033, 4.162, 16.738], [0.695, 1.306, 23.89], [8.337, 6.558, 21.88], [10.008, 8.838, 16.325], [9.472, 3.092, 18.221], [1.463, 0.268, 15.508], [3.136, 4.809, 23.839], [7.967, 6.548, 19.814], [0.366, 6.552, 22.078], [3.817, 5.392, 17.828], [4.439, 8.298, 20.208], [1.325, 3.41, 19.336], [0.29, 1.556, 18.625], [9.678, 7.907, 20.155], [0.368, 3.056, 22.077], [3.087, 10.055, 21.879], [4.074, 3.782, 15.532], [9.753, 4.803, 22.364], [6.174, 6.621, 18.623], [9.46, 4.894, 20.193], [0.103, 4.77, 18.44], [10.123, 10.096, 18.742], [8.387, 1.309, 23.839], [1.839, 10.054, 23.464], [0.317, 8.228, 18.571], [1.999, 8.578, 19.568], [4.212, 1.296, 20.373], [9.753, 1.306, 22.363], [5.945, 1.305, 23.892], [7.089, 6.556, 23.466], [8.062, 3.02, 19.691], [3.137, 8.306, 23.838], [3.328, 6.72, 19.482], [3.137, 1.307, 23.832], [7.241, 8.509, 19.578], [8.384, 4.807, 23.836], [4.502, 4.807, 22.364], [5.03, 10.381, 18.27], [8.388, 8.306, 23.839], [8.337, 10.057, 21.882], [6.097, 8.553, 17.928], [5.616, 3.056, 22.079], [3.088, 6.556, 21.88], [5.946, 8.308, 23.89], [4.574, 2.848, 18.296], [0.364, 10.054, 22.077], [6.931, 4.683, 19.779], [4.505, 1.306, 22.361], [7.091, 10.056, 23.468], [5.616, 6.558, 22.076], [8.136, 6.467, 16.378], [9.128, 6.422, 17.998], [2.194, 1.045, 18.907], [3.136, 8.2, 16.192], [6.596, 10.486, 11.046], [4.268, 8.578, 14.865], [2.981, 1.419, 15.258], [5.862, 1.525, 17.937], [0.055, 7.681, 14.472], [5.062, 10.038, 10.266], [4.105, 7.898, 17.633], [8.223, 10.276, 19.765], [3.268, 8.776, 13.41], [2.069, 9.386, 16.927], [8.951, 10.282, 16.43], [9.014, 4.191, 12.28], [6.945, 5.217, 16.459], [0.318, 0.46, 13.944], [1.786, 9.006, 14.359], [2.231, 6.772, 15.654], [10.385, 0.985, 16.643], [5.489, 1.516, 16.134], [1.428, 6.344, 18.648]]}, "structure_after_r2SCAN": {"cell_angstrom": [10.5, 10.5, 29.0], "elements": "Si O Si O Si O Si Si O O O Si O Si O O O Si O O O O Si O Si O O O O Si O O O O O O Si Si Si Si Si O O O O O Si O O O O O O O O O Si O O O Si Si O O O Si O Si O O Si Si O O Hf Hf O O Hf O Hf O O O O Hf Hf O Hf O Hf O O Hf O O O O O Hf O Hf O O O O Hf O O O O Hf O O Hf O O Hf Hf O O Hf O Hf Hf O Hf O O O Hf O O O Hf O O O O O O Hf Hf O Ge O O Ge Ge O O Ge In O O In Ge O Ge O O O O O O O O", "tags": "01010000111111011111110110011001001011101000011110000010000101001101001012122112212112211222111221112121111122121111221112221212122122122212122211111111111111111111111", "positions_angstrom": [[3.743, 9.258, 7.204], [4.85, 3.578, 11.047], [0.996, 9.025, 6.363], [3.459, 1.508, 10.616], [5.669, 6.847, 7.37], [3.729, 0.395, 7.418], [1.188, 6.043, 6.043], [9.689, 3.949, 5.812], [9.165, 9.134, 12.927], [3.133, 7.484, 12.228], [7.814, 6.678, 12.851], [8.691, 1.215, 9.27], [1.386, 7.415, 10.151], [1.415, 4.073, 10.72], [6.398, 7.084, 8.795], [6.725, 9.195, 12.21], [4.918, 2.271, 13.522], [7.7, 5.146, 12.188], [0.188, 4.66, 9.87], [8.251, 10.481, 10.276], [6.586, 4.152, 12.825], [0.707, 2.901, 11.612], [3.985, 4.706, 6.165], [7.088, 3.092, 17.779], [4.502, 2.275, 15.091], [5.349, 4.508, 5.239], [6.988, 3.467, 7.073], [9.018, 2.502, 10.176], [6.464, 1.627, 11.584], [10.188, 5.199, 8.478], [9.614, 4.097, 7.439], [3.787, 10.188, 12.444], [8.946, 6.193, 8.762], [3.477, 3.138, 6.403], [2.037, 5.249, 11.621], [4.702, 2.614, 8.485], [5.702, 2.898, 12.268], [8.015, 8.18, 12.172], [3.956, 2.856, 9.914], [4.295, 1.884, 7.1], [9.57, 2.788, 11.681], [2.595, 9.152, 6.055], [4.532, 5.652, 7.415], [8.241, 4.316, 5.107], [0.747, 9.041, 7.973], [2.563, 3.639, 9.669], [1.72, 6.841, 11.664], [8.258, 7.846, 10.604], [0.484, 7.107, 12.615], [8.18, 1.117, 6.068], [0.695, 7.567, 5.696], [9.844, 1.242, 8.078], [0.072, 10.287, 5.874], [0.232, 5.026, 5.226], [2.153, 9.869, 10.362], [2.716, 5.594, 5.64], [6.854, 4.629, 5.921], [5.634, 1.477, 6.288], [7.288, 1.22, 8.479], [9.029, 1.51, 12.532], [9.772, 1.103, 6.426], [9.345, 0.233, 13.466], [5.046, 8.304, 6.868], [3.22, 8.6, 8.597], [7.29, 5.418, 10.641], [7.704, 6.639, 9.664], [6.85, 6.189, 6.431], [1.761, 8.714, 9.265], [0.929, 5.877, 7.654], [10.278, 2.436, 5.628], [3.615, 10.448, 10.842], [7.044, 1.832, 6.983], [9.707, 1.648, 20.16], [3.242, 3.21, 21.791], [2.823, 5.02, 16.164], [1.993, 6.702, 23.378], [6.096, 4.956, 23.801], [7.37, 8.108, 16.397], [3.569, 10.223, 19.582], [0.846, 4.953, 23.804], [1.994, 3.204, 23.378], [8.424, 0.268, 14.804], [8.491, 3.203, 21.792], [7.738, 10.522, 17.491], [9.462, 6.278, 15.208], [9.905, 8.452, 22.273], [7.243, 3.204, 23.378], [4.173, 4.993, 20.107], [3.335, 3.094, 19.691], [0.849, 8.453, 23.798], [4.656, 8.456, 22.273], [5.77, 10.206, 21.988], [6.987, 1.483, 19.569], [5.897, 4.789, 17.974], [1.203, 4.212, 16.712], [0.848, 1.454, 23.8], [8.49, 6.707, 21.791], [10.148, 8.943, 16.262], [9.59, 3.241, 18.126], [1.543, 0.337, 15.398], [3.289, 4.958, 23.75], [8.082, 6.679, 19.744], [0.519, 6.701, 21.988], [3.904, 5.494, 17.698], [4.581, 8.454, 20.104], [1.428, 3.554, 19.297], [0.422, 1.72, 18.517], [9.817, 8.066, 20.066], [0.521, 3.204, 21.987], [3.24, 10.204, 21.79], [4.165, 3.838, 15.408], [9.906, 4.952, 22.274], [6.225, 6.749, 18.605], [9.609, 5.031, 20.117], [0.235, 4.916, 18.37], [10.253, 10.25, 18.629], [8.54, 1.458, 23.749], [1.992, 10.203, 23.375], [0.474, 8.385, 18.503], [2.139, 8.727, 19.498], [4.353, 1.45, 20.285], [9.906, 1.455, 22.274], [6.098, 1.454, 23.803], [7.242, 6.705, 23.376], [8.198, 3.159, 19.61], [3.29, 8.454, 23.748], [3.476, 6.861, 19.369], [3.29, 1.456, 23.743], [7.374, 8.632, 19.511], [8.537, 4.956, 23.746], [4.656, 4.956, 22.274], [5.152, 10.512, 18.204], [8.541, 8.455, 23.75], [8.49, 10.206, 21.792], [6.195, 8.676, 17.893], [5.77, 3.205, 21.989], [3.241, 6.705, 21.791], [6.099, 8.457, 23.8], [4.68, 2.963, 18.206], [0.517, 10.203, 21.988], [7.077, 4.818, 19.709], [4.658, 1.454, 22.272], [7.244, 10.205, 23.379], [5.769, 6.706, 21.986], [8.198, 6.563, 16.326], [9.197, 6.508, 17.93], [2.322, 1.203, 18.84], [3.222, 8.286, 16.129], [6.608, 10.485, 11.0], [4.378, 8.554, 14.796], [3.077, 1.468, 15.206], [5.979, 1.655, 17.861], [0.205, 7.71, 14.504], [5.088, 10.051, 10.182], [4.204, 8.004, 17.559], [8.37, 10.403, 19.677], [3.382, 8.781, 13.347], [2.184, 9.504, 16.852], [9.08, 10.384, 16.378], [9.048, 4.226, 12.243], [6.959, 5.36, 16.398], [0.375, 0.449, 13.837], [1.913, 9.074, 14.292], [2.25, 6.878, 15.622], [10.496, 1.108, 16.534], [5.599, 1.606, 16.069], [1.553, 6.494, 18.563]]}, "run_times": ["melt and quench of 2 cells with the learned potential PET-MAD, 64 runs (167 atoms): 2,345 to 8,513 s each on 4 vCPUs (AMD EPYC, Intel Xeon).", "r²SCAN relaxation, 126 runs (167 atoms): 116 to 744 s each on 16 vCPUs (AMD EPYC, Intel Xeon).", "HSE06 single point, 4 runs (167 atoms): 436 to 985 s each on 16 vCPUs (AMD EPYC, Intel Xeon).", "r²SCAN relaxation (167 atoms): 988 s on 16 vCPUs (Intel Xeon)."]}